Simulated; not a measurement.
{"material": "amorphous SiO₂/largely crystalline HfO₂ with an oxide layer of 75% Sr and 25% Ta", "family": "dipole layers between amorphous silica and largely crystalline hafnia", "design": {"dopant": "Sr", "codopant": "Ta", "share": 25}, "added_cations_1e14_per_cm2": {"Sr": 5.44, "Ta": 1.81}, "method": "Learned potentials made this structure. NEP89 quenched the two films, and PET-MAD relaxed them, and then, with every mass set to 25 u, melted the middle of the stack at 5000 K, held it at 3200 K for 4.5 ps, cooled it to 1400 K in 9 ps and then to 100 K, and relaxed it. r²SCAN at 500 eV (PAW, Γ point, dipole correction) then relaxed it for up to 12 steps, towards 0.12 eV/Å. Atoms tagged 0 stayed where the potentials put them, and those tagged 2 moved as one body. The undoped stacks' and crystalline oxides' values were calculated beforehand in the DFT code, with the same PAW files. A threshold shift is the vacuum step of a blank, which is the same stack with a layer of HfO₂, less this stack's.", "check_against_measurements": "This method missed its check: for six elements, differences between mean shifts were 0.32 V off, where 0.25 was allowed and predicting no change gives 0.44. That supports a large change's direction, and not its size. The other quantities are unchecked. Measured with Sr alone, in other stacks: the most negative of five caps of unknown dose (Kirsch et al., Applied Physics Letters, 2008), whose shifts were 0.25 to 0.6 V in size (Sivasubramani et al., VLSI Symposium 2007).", "limits": "There is no silicon channel, gate metal or fixed charge, and the layer was put at the interface by hand. The potentials have no explicit long-range electrostatics. PET-MAD's energies favour large dipoles more than r²SCAN's do, so it probably exaggerates differences between layers. The slab's free faces can set its gap. The melt's height is fixed by an assumed volume for each oxide, which the added thickness mostly repeats.", "note": "This is one small glass. Its step scatters from glass to glass by 0.6 to 1.2 V, depending on the layer, so only the mean of many is a prediction. A state's shares are as the DFT code divides it among the atoms, and another division would give other shares.", "zero_of_the_shifts": "The blank only adds HfO₂ to HfO₂, which should shift nothing, yet its vacuum step lies 0.26 ± 0.05 V from that of the stack with no layer, for an unknown cause. So the zero of these shifts is unsure by about that much, and those from the blank were mostly more negative than the measured ones.", "threshold_shift_of_all_cells_V": {"mean": -0.908, "standard_error": 0.078, "cells": 128, "mean_from_the_stack_with_no_layer": -0.643}, "r2SCAN": {"vacuum_step_hafnia_less_silica_eV": -1.203, "slab_gap_eV": 3.712, "highest_filled_state_shares": {"O": 0.94, "Si": 0.04, "Hf": 0.0, "Sr": 0.01, "Ta": 0.0}, "lowest_empty_state_shares": {"O": 0.39, "Si": 0.0, "Hf": 0.61, "Sr": 0.0, "Ta": 0.0}, "threshold_shift_V": -0.162, "largest_force_left_eV_per_angstrom": 0.665, "dopants": {"Sr": {"effective_coordination_number": 5.23, "oxygen_bond_angstrom": 2.508, "share_of_its_oxygens_on_Si": 0.52, "share_of_its_oxygens_on_Hf": 0.48}, "Ta": {"effective_coordination_number": 5.05, "oxygen_bond_angstrom": 1.969, "share_of_its_oxygens_on_Si": 0.11, "share_of_its_oxygens_on_Hf": 0.56}}, "Si_O_Si_bridges": 43, "oxygens_on_one_Si": 10, "O_O_bonds": 0}, "structure_from_the_learned_potentials": {"cell_angstrom": [10.5, 10.5, 29.0], "elements": "O O O O O Si Si O Si Si Si Si O O O O O O Si O O O Si O Si Si O Si Si O O O O O O Si O O O O Si O O O O Si Si Si O O O Si Si Si O O O O O O O Si O O O Si O O Si Si O O Hf O O O Hf Hf O O O O Hf O O Hf O O Hf O Hf O O O Hf O O O O O Hf Hf O O O O O O O Hf O O O O O O O Hf Hf Hf Hf O O O O O Hf O O Hf Hf O O Hf Hf O O Hf Hf O Hf Hf O O O Sr Ta Ta Sr O Sr O O Sr O O O O Sr O O O Sr", "tags": "0001110111010010110000111011001110100011000101001010110000100111100011111221121121211121112222111222211222222112111211222111222222121121121112211111111111111111111", "positions_angstrom": [[0.65, 7.372, 8.708], [7.923, 1.244, 8.937], [8.606, 9.774, 5.924], [8.818, 8.112, 15.428], [2.828, 9.061, 10.64], [8.276, 6.459, 9.899], [7.054, 9.508, 6.366], [7.686, 6.178, 11.385], [8.036, 2.879, 9.299], [8.58, 5.678, 12.685], [3.577, 5.791, 7.299], [3.486, 7.869, 11.699], [9.646, 9.429, 8.231], [1.666, 3.479, 5.372], [8.938, 7.912, 10.164], [0.365, 2.667, 7.47], [1.324, 4.342, 10.512], [3.376, 8.118, 15.887], [6.63, 6.561, 7.102], [2.725, 1.775, 6.993], [2.504, 6.864, 6.7], [7.392, 6.573, 8.546], [2.784, 1.226, 12.86], [1.828, 0.874, 11.547], [5.486, 3.723, 11.174], [6.426, 0.661, 8.674], [5.541, 0.494, 10.03], [10.216, 4.313, 10.645], [10.016, 9.482, 6.663], [9.395, 3.806, 5.599], [9.427, 2.896, 10.21], [9.477, 5.387, 9.661], [5.029, 8.061, 11.876], [0.58, 0.2, 6.48], [6.889, 10.456, 12.244], [1.262, 1.297, 7.483], [8.175, 3.65, 7.912], [7.003, 2.709, 5.673], [6.765, 3.553, 10.059], [4.017, 3.895, 10.408], [0.353, 3.848, 6.323], [1.536, 0.612, 8.912], [5.041, 6.431, 7.39], [4.177, 0.339, 12.586], [3.737, 4.37, 6.553], [2.428, 7.49, 14.72], [5.783, 1.675, 5.982], [3.136, 2.977, 5.988], [9.679, 4.605, 12.145], [4.432, 2.27, 5.255], [3.034, 2.732, 13.202], [7.929, 3.869, 6.326], [2.835, 5.018, 10.277], [1.784, 10.275, 10.355], [6.676, 9.743, 7.939], [6.801, 7.912, 6.197], [5.627, 1.62, 7.616], [6.175, 0.134, 5.54], [2.973, 6.375, 11.161], [0.434, 5.36, 6.94], [0.163, 8.031, 6.247], [10.205, 8.506, 9.405], [0.322, 9.518, 10.524], [5.527, 4.828, 12.272], [2.789, 7.964, 13.209], [0.928, 6.899, 7.153], [2.892, 5.455, 8.73], [7.207, 5.324, 6.215], [5.57, 0.67, 11.693], [9.932, 7.225, 14.73], [5.649, 2.274, 11.914], [2.484, 5.847, 14.922], [10.29, 2.153, 18.073], [1.516, 0.131, 21.732], [10.26, 8.236, 23.742], [6.774, 4.029, 19.898], [6.669, 7.833, 18.397], [3.263, 1.548, 22.216], [2.956, 3.452, 16.474], [10.243, 9.312, 19.645], [6.764, 0.178, 23.687], [5.064, 6.542, 18.075], [10.261, 6.796, 22.219], [3.243, 6.593, 19.998], [4.955, 1.237, 18.008], [8.401, 5.27, 19.558], [5.012, 7.911, 21.929], [3.326, 9.22, 19.847], [1.579, 10.343, 19.54], [6.589, 9.904, 15.41], [5.012, 9.384, 23.317], [8.523, 5.382, 21.733], [3.262, 0.178, 23.688], [8.509, 7.908, 21.931], [3.4, 2.599, 18.283], [3.34, 1.285, 20.076], [7.278, 1.98, 16.293], [6.758, 8.237, 23.745], [5.012, 2.662, 21.925], [6.764, 5.427, 23.688], [5.012, 4.134, 23.316], [1.622, 5.341, 19.609], [10.303, 1.389, 19.995], [10.265, 5.427, 23.692], [3.262, 5.429, 23.69], [3.263, 8.238, 23.743], [8.523, 0.131, 21.733], [1.515, 5.381, 21.733], [10.264, 0.176, 23.69], [1.451, 4.754, 16.347], [0.172, 3.023, 15.971], [8.513, 2.659, 21.93], [0.903, 3.949, 18.324], [1.782, 9.114, 17.926], [5.208, 3.752, 18.009], [1.512, 7.909, 21.932], [1.885, 6.263, 17.753], [3.323, 7.878, 18.164], [3.261, 6.798, 22.218], [6.76, 6.798, 22.219], [1.513, 9.384, 23.318], [3.267, 4.048, 19.686], [8.695, 3.642, 18.299], [8.118, 6.411, 17.944], [5.017, 0.135, 21.732], [10.264, 2.987, 23.74], [8.513, 9.382, 23.318], [6.761, 2.988, 23.741], [1.515, 2.659, 21.928], [1.515, 4.133, 23.317], [8.517, 10.262, 19.672], [3.265, 2.987, 23.742], [5.021, 9.087, 17.932], [5.05, 5.154, 19.553], [6.762, 1.549, 22.217], [10.26, 6.16, 19.965], [8.407, 1.13, 18.22], [8.516, 4.133, 23.317], [4.972, 10.406, 19.626], [6.669, 1.29, 20.076], [6.795, 2.516, 18.452], [10.264, 1.546, 22.216], [5.014, 5.384, 21.731], [1.727, 1.358, 18.105], [6.739, 9.198, 19.919], [4.277, 10.37, 15.813], [8.055, 0.205, 16.188], [0.276, 1.387, 14.848], [8.357, 4.34, 15.883], [0.875, 7.993, 14.925], [6.835, 8.286, 13.362], [10.248, 5.829, 15.607], [8.043, 9.278, 17.724], [9.138, 0.757, 11.859], [10.15, 0.599, 16.641], [6.75, 6.56, 20.086], [7.673, 5.325, 13.927], [10.351, 2.208, 13.323], [10.198, 7.949, 17.56], [9.506, 6.982, 13.16], [9.086, 0.382, 14.496], [1.984, 0.608, 14.25], [4.341, 4.333, 14.186]]}, "structure_after_r2SCAN": {"cell_angstrom": [10.5, 10.5, 29.0], "elements": "O O O O O Si Si O Si Si Si Si O O O O O O Si O O O Si O Si Si O Si Si O O O O O O Si O O O O Si O O O O Si Si Si O O O Si Si Si O O O O O O O Si O O O Si O O Si Si O O Hf O O O Hf Hf O O O O Hf O O Hf O O Hf O Hf O O O Hf O O O O O Hf Hf O O O O O O O Hf O O O O O O O Hf Hf Hf Hf O O O O O Hf O O Hf Hf O O Hf Hf O O Hf Hf O Hf Hf O O O Sr Ta Ta Sr O Sr O O Sr O O O O Sr O O O Sr", "tags": "0001110111010010110000111011001110100011000101001010110000100111100011111221121121211121112222111222211222222112111211222111222222121121121112211111111111111111111", "positions_angstrom": [[0.65, 7.372, 8.708], [7.923, 1.244, 8.937], [8.606, 9.774, 5.924], [9.43, 8.371, 15.143], [2.834, 8.95, 10.454], [8.302, 6.47, 9.859], [7.054, 9.508, 6.366], [7.669, 6.192, 11.319], [8.021, 2.882, 9.288], [8.641, 5.8, 12.588], [3.577, 5.791, 7.299], [3.67, 7.742, 11.275], [9.646, 9.429, 8.231], [1.666, 3.479, 5.372], [8.962, 7.921, 10.137], [0.365, 2.667, 7.47], [1.315, 4.26, 10.505], [3.653, 7.933, 15.549], [6.63, 6.561, 7.102], [2.725, 1.775, 6.993], [2.504, 6.864, 6.7], [7.392, 6.573, 8.546], [2.969, 1.162, 12.74], [2.14, 0.854, 11.371], [5.512, 3.706, 11.167], [6.426, 0.661, 8.674], [5.504, 0.551, 9.993], [10.206, 4.274, 10.658], [10.016, 9.482, 6.663], [9.395, 3.806, 5.599], [9.408, 2.891, 10.185], [9.503, 5.386, 9.682], [5.18, 7.861, 10.872], [0.58, 0.2, 6.48], [6.944, 10.304, 12.066], [1.262, 1.297, 7.483], [8.175, 3.65, 7.912], [7.003, 2.709, 5.673], [6.746, 3.554, 10.023], [4.034, 3.848, 10.414], [0.353, 3.848, 6.323], [1.536, 0.612, 8.912], [5.041, 6.431, 7.39], [4.361, 0.239, 12.562], [3.737, 4.37, 6.553], [2.857, 7.317, 14.281], [5.783, 1.675, 5.982], [3.136, 2.977, 5.988], [9.627, 4.576, 12.158], [4.432, 2.27, 5.255], [3.232, 2.649, 13.133], [7.929, 3.869, 6.326], [2.818, 4.93, 10.251], [1.862, 10.231, 10.272], [6.676, 9.743, 7.939], [6.801, 7.912, 6.197], [5.627, 1.62, 7.616], [6.175, 0.134, 5.54], [2.872, 6.3, 11.125], [0.434, 5.36, 6.94], [0.163, 8.031, 6.247], [10.237, 8.519, 9.404], [0.377, 9.524, 10.517], [5.582, 4.819, 12.261], [3.646, 7.864, 12.966], [0.928, 6.899, 7.153], [2.892, 5.455, 8.73], [7.207, 5.324, 6.215], [5.679, 0.659, 11.632], [10.319, 7.346, 14.318], [5.784, 2.256, 11.925], [2.811, 5.688, 14.508], [10.463, 2.016, 17.613], [1.696, -0.034, 21.239], [10.441, 8.072, 23.249], [6.932, 3.843, 19.38], [6.852, 7.666, 17.937], [3.444, 1.383, 21.723], [3.078, 3.311, 16.07], [10.436, 9.182, 19.226], [6.945, 0.013, 23.194], [5.251, 6.369, 17.594], [10.442, 6.632, 21.726], [3.429, 6.429, 19.526], [5.129, 1.064, 17.52], [8.562, 5.08, 19.087], [5.192, 7.746, 21.436], [3.51, 9.07, 19.388], [1.762, 10.194, 19.06], [6.843, 9.604, 15.028], [5.193, 9.219, 22.824], [8.704, 5.218, 21.24], [3.443, 0.014, 23.196], [8.69, 7.744, 21.438], [3.587, 2.417, 17.823], [3.537, 1.13, 19.594], [7.437, 1.771, 15.826], [6.939, 8.072, 23.252], [5.193, 2.497, 21.432], [6.944, 5.262, 23.195], [5.193, 3.969, 22.823], [1.803, 5.173, 19.133], [10.468, 1.252, 19.517], [10.446, 5.263, 23.199], [3.443, 5.264, 23.197], [3.444, 8.074, 23.25], [8.704, -0.034, 21.24], [1.695, 5.216, 21.24], [10.445, 0.012, 23.197], [1.644, 4.663, 15.882], [0.299, 3.016, 15.479], [8.694, 2.495, 21.437], [1.028, 3.837, 17.851], [1.952, 8.952, 17.475], [5.393, 3.595, 17.464], [1.692, 7.744, 21.439], [2.083, 6.12, 17.305], [3.513, 7.725, 17.729], [3.442, 6.634, 21.725], [6.941, 6.633, 21.726], [1.694, 9.219, 22.825], [3.451, 3.89, 19.189], [8.866, 3.459, 17.837], [8.273, 6.187, 17.444], [5.198, -0.03, 21.239], [10.445, 2.822, 23.247], [8.694, 9.218, 22.825], [6.942, 2.823, 23.248], [1.696, 2.495, 21.435], [1.696, 3.968, 22.824], [8.683, 10.095, 19.201], [3.446, 2.822, 23.249], [5.231, 8.922, 17.498], [5.233, 4.974, 19.053], [6.942, 1.385, 21.724], [10.428, 6.009, 19.472], [8.593, 0.933, 17.727], [8.697, 3.968, 22.824], [5.169, 10.235, 19.155], [6.867, 1.111, 19.569], [6.972, 2.314, 17.914], [10.445, 1.381, 21.723], [5.194, 5.219, 21.238], [1.901, 1.232, 17.657], [6.916, 9.008, 19.478], [4.535, 10.193, 15.372], [8.315, -0.04, 15.734], [0.42, 1.364, 14.402], [8.591, 4.344, 15.541], [1.347, 7.891, 14.153], [6.398, 7.977, 12.846], [10.525, 5.916, 15.192], [8.271, 9.056, 17.324], [9.143, 0.606, 11.581], [10.365, 0.539, 16.177], [6.937, 6.378, 19.597], [7.736, 5.608, 13.852], [10.609, 2.091, 12.796], [10.397, 7.695, 17.283], [9.664, 7.059, 12.842], [9.245, 0.386, 14.046], [2.126, 0.481, 14.02], [4.72, 4.024, 14.287]]}, "run_times": ["melt and quench of 2 cells with the learned potential PET-MAD, 64 runs (163 atoms): 2,571 to 5,003 s each on 4 vCPUs (AMD EPYC, Intel Xeon).", "r²SCAN relaxation, 128 runs (163 atoms): 130 to 856 s each on 16 vCPUs (AMD EPYC, Intel Xeon).", "HSE06 single point, 4 runs (163 atoms): 419 to 709 s each on 16 vCPUs (AMD EPYC, Intel Xeon)."]}